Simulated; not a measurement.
{"formula": "Dy2OSeF2", "space_group": "P6_3/m", "property": "elastic stiffness", "method": {"name": "r²SCAN, from the stresses under strains of about 1% with the atoms relaxed, at 0 K", "program": "our DFT code", "known_error": "In our tests of r²SCAN on semiconductors and insulators without moments, the bulk modulus was typically 6% from the measured one (167 crystals), and the shear modulus 4%, mostly too high (57)."}, "notes": ["The constants are the independent ones, in Voigt's notation, with x along a and y in the plane of a and b.", "The first three moduli are a polycrystal's, as Hill's means of Reuss's and Voigt's bounds, and they give the sound speeds and the Debye temperature. The hydrostatic bulk modulus is a single crystal's, in the limit of zero pressure. The minimum conductivity is Cahill's estimate of what vibrations alone would carry in the same solid fully disordered, at high temperature, and isn't the crystal's.", "An elastically stable crystal can still have unstable vibrations.", "With 4f held in the core, any softening from those electrons' order or their response to a strain is left out. In our tests on 19 such crystals of trivalent lanthanides, eight of them elements, the bulk modulus was typically 4% from the measured one.", "The remaining notes are on the crystal's structure and ground state.", "Dy is calculated as trivalent, with its 4f electrons held in the core, so their moment and levels are left out. Its PAW file is pslibrary's, regenerated with an added f projector that was set by agreement with VASP.", "The gap in r²SCAN is usually too narrow, but the 4f levels that are left out, above all Pr's and Tb's, can really lie inside a wide gap, and make the real one narrower still."], "structure": {"cell": {"a": 13.295, "c": 3.715}, "sites": [["Dy", "6h", 0.0553, 0.2887, 0.25], ["Dy", "6h", 0.1168, 0.6029, 0.25], ["O", "6h", 0.4266, 0.0143, 0.25], ["Se", "6h", 0.4871, 0.281, 0.25], ["F", "6h", 0.0663, 0.7521, 0.25], ["F", "6h", 0.2073, 0.1059, 0.25]], "relaxed_in": "r²SCAN", "starting_structure": "a calculated one from the Materials Project"}, "values": {"bulk_modulus_GPa": 101, "shear_modulus_GPa": 56.3, "young_modulus_GPa": 143, "poisson_ratio": 0.27, "elastically_stable": true, "elastic_constants_GPa": {"C11": 164, "C12": 59.6, "C13": 64.2, "C33": 215, "C44": 56.3}, "density_g_per_cm3": 8.02, "hydrostatic_bulk_modulus_GPa": 100, "bulk_modulus_bounds_GPa": [100, 102], "shear_modulus_bounds_GPa": [56.0, 56.6], "universal_anisotropy_index": 0.07, "bulk_over_shear_modulus": 1.8, "young_moduli_along_x_y_z_GPa": [134, 134, 178], "linear_compressibilities_along_x_y_z_per_TPa": [3.78, 3.78, 2.4], "longitudinal_sound_speed_km_per_s": 4.69, "transverse_sound_speed_km_per_s": 2.65, "mean_sound_speed_km_per_s": 2.95, "debye_temperature_K": 350, "minimum_lattice_thermal_conductivity_W_per_m_K": 0.88}, "ground_state": {"method": "r²SCAN", "program": "our DFT code", "energy_above_hull_meV_per_atom": 0, "magnetic_order_without_4f_moments": "none"}, "run_times": {"this_property": ["Our DFT code, r²SCAN relaxation in a fixed cell for the elastic constants, 5 runs (36 atoms, 72 k-points): from 26 s (2 steps) to 2.2 min (5 steps) on 16 vCPUs (AMD EPYC), summing to 6.2 min."]}}